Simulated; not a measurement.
{"formula": "La6UO12", "space_group": "R-3", "property": "lattice thermal conductivity", "of": {"temperature_K": 600}, "method": {"name": "the phonons' Boltzmann equation with three-phonon, four-phonon and isotope scattering, and wave-like tunnelling between branches, on forces from r²SCAN", "program": "The DFT code, phono3py 4.13 and FourPhonon 1.3, with our own scripts for the force constants", "known_error": "In our test of r²SCAN near 300 K on 7 crystals with such strongly damped phonons, it was typically a factor of 1.4 from the measured value, and mostly too low."}, "notes": ["The crystal is taken as perfectly ordered, and any mixing of its elements on one kind of site, as in a solid solution, would usually lower the conductivity, and greatly if their masses differ widely.", "The conductivity is a mean over directions, for the perfect lattice as it is at 0 K, whether or not that survives to this temperature.", "The force constants were fitted to the forces in 74 randomly displaced supercells, with Born charges found by perturbation theory with r²SCAN.", "The strongest bonds set the cubic forces' share, which says little of a loosely held atom.", "The carriers' medians are weighted by the heat that each mode carries, and that of the free path needn't be the product of the other two. These medians follow whichever modes still carry the heat, so more scattering can raise them.", "Branches are counted from the lowest at each wavevector.", "The phonons' mesh has 375 wavevectors, and a listed mode's share of the heat is that of all its equivalent wavevectors together. The modes nearest Γ also stand for the longer waves that the mesh misses, so their shares, and those of the lowest frequencies, depend on the mesh.", "Tunnelling between branches is in the conductivity, and is left out of the shares of the heat and of the medians.", "Wavevectors q are in the reciprocal axes of the conventional cell.", "The vibrations are calculated without spin–orbit coupling, which can shift them with such heavy atoms.", "The remaining notes are on the crystal's structure and ground state.", "Where empty 5f levels set the gap, that in r²SCAN can be far narrower than a hybrid functional's, and we haven't tested it against measurement.", "With spin–orbit coupling a gap in r²SCAN is usually too narrow, so it needn't be nearer the real one than the gap without."], "caution": "Some of these results are doubtful; see the notes after them.", "structure": {"cell": {"a": 10.479, "c": 9.994}, "sites": [["La", "18f", 0.0437, 0.2533, 0.6465], ["U", "3a", 0, 0, 0], ["O", "18f", 0.0351, 0.2255, 0.4025], ["O", "18f", 0.0404, 0.1892, 0.8934]], "relaxed_in": "r²SCAN", "starting_structure": "a calculated one from the Materials Project"}, "values": {"conductivity_W_per_m_K": 2.4, "conductivity_by_axis_W_per_m_K": {"a": 2.3, "b": 2.3, "c": 2.7}, "isotopically_pure_conductivity_W_per_m_K": 2.4, "conductivity_in_100_nm_grains_W_per_m_K": 2.0, "conductivity_by_axis_within_one_100_nm_grain_W_per_m_K": {"a": 1.9, "b": 1.9, "c": 2.1}, "frequency_below_which_heat_is_carried_in_100_nm_grains_cm-1": {"50%": 56, "90%": 162}, "percent_of_heat_by_the_lowest_three_branches_in_100_nm_grains": 75, "lattice_thermal_diffusivity_mm2_per_s": 1.0, "isochoric_heat_capacity_MJ_per_m3_K": 2.37, "heat_carriers": {"median_free_path_nm": 20, "median_speed_km_per_s": 2.7, "median_lifetime_ps": 7.2, "percent_of_heat_capacity_that_carries_half_the_heat": 0.63}, "frequency_below_which_heat_is_carried_cm-1": {"50%": 52, "90%": 123}, "percent_of_heat_by_frequency_cm-1": {"0 to 50": 48, "50 to 100": 37, "100 to 150": 7, "150 to 200": 1, "200 to 250": 1, "250 to 300": 1, "over 300": 5}, "percent_of_heat_by_branch": {"1": 32, "2": 27, "3": 22, "4": 2, "5": 1, "6": 1, "7 to 57": 15}, "modes_that_carry_the_most_heat": [{"branch": 1, "at": "q = (1/5, 0, 0)", "equivalent_wavevectors": 6, "frequency_cm-1": 20, "speed_km_per_s": 2.7, "lifetime_ps": 38, "percent_of_heat": 5.8}, {"branch": 3, "at": "q = (1/5, 0, 0)", "equivalent_wavevectors": 6, "frequency_cm-1": 40, "speed_km_per_s": 5.3, "lifetime_ps": 8.6, "percent_of_heat": 5.0}, {"branch": 3, "at": "q = (0, 1/5, 1/5)", "equivalent_wavevectors": 6, "frequency_cm-1": 53, "speed_km_per_s": 5.2, "lifetime_ps": 8.4, "percent_of_heat": 3.9}, {"branch": 2, "at": "q = (1/5, 0, 0)", "equivalent_wavevectors": 6, "frequency_cm-1": 21, "speed_km_per_s": 2.9, "lifetime_ps": 23, "percent_of_heat": 3.9}, {"branch": 3, "at": "q = (0, 0, 1/5)", "equivalent_wavevectors": 2, "frequency_cm-1": 37, "speed_km_per_s": 5.5, "lifetime_ps": 16, "percent_of_heat": 3.2}, {"branch": 1, "at": "q = (1/5, 0, 1/5)", "equivalent_wavevectors": 6, "frequency_cm-1": 28, "speed_km_per_s": 2.8, "lifetime_ps": 22, "percent_of_heat": 3.1}, {"branch": 3, "at": "q = (1/5, 0, 1/5)", "equivalent_wavevectors": 6, "frequency_cm-1": 52, "speed_km_per_s": 5.0, "lifetime_ps": 6.4, "percent_of_heat": 2.8}, {"branch": 2, "at": "q = (0, 0, 1/5)", "equivalent_wavevectors": 2, "frequency_cm-1": 19, "speed_km_per_s": 2.8, "lifetime_ps": 51, "percent_of_heat": 2.6}], "heat_capacity_weighted_anharmonic_linewidth_percent_of_frequency": 5.2, "cubic_forces_at_classical_thermal_displacements_percent_of_harmonic": 19, "four_phonon_percent_of_heat_carrying_phonons_scattering": 10, "tunnelling_percent_of_conductivity": 24}, "ground_state": {"method": "r²SCAN", "program": "dft", "energy_above_hull_meV_per_atom": 0, "magnetic_order": "none"}, "notes_on_the_results": {"notes": ["The conductivity would be 9% higher without four-phonon scattering, and unchanged in the relaxation-time approximation.", "Our own correction for the longest sound waves, which phono3py's mesh samples poorly, gives 12% of the conductivity.", "The grains' walls are taken to scatter every phonon. The conductivity in grains includes 0.58 W/(m K) of tunnelling, which was calculated again with the walls' scattering added to the modes' widths. The values by axis within one grain include tunnelling.", "Tunnelling isn't calculated again for the mean values without four-phonon scattering and with one isotope of each element, but is held at 0.58 W/(m K).", "By the fitted force constants, the lowest optical mode at Γ is 90 cm⁻¹, with 93% of its kinetic energy on La; and the lowest mode of the waves that double the cell, at q = (1/2, 0, 1/2), is 62 cm⁻¹, moving the atoms mostly perpendicular to c, with 54% of its kinetic energy on La, 34% on U and 13% on O. A mode can be low because its atoms are heavy, so these shares needn't show which atom is held most loosely.", "At 600 K its phonons are strongly damped. Heat then also shifts their frequencies, which is left out, and can change the value by a third or more.", "A separate calculation of its harmonic spectrum, by frozen waves, found no imaginary mode at its own wavevectors."]}, "run_times": {"this_property": ["Drawing of randomly displaced supercells: 2 s on 4 vCPUs (AMD EPYC).", "r²SCAN single point, 64 runs: from 12 s (76 atoms, 4 k-points) to 35 s (95 atoms, 2×2×2 k-mesh) on 16 vCPUs (AMD EPYC), summing to 19 min.", "r²SCAN single point, 14 runs (57 atoms, 4 k-points): 26 to 31 s each on 4 vCPUs (AMD EPYC), summing to 6.9 min.", "r²SCAN DFPT permittivity and Born charges with their ground state (19 atoms, 54 k-points, 96-point k-mesh for the field's response in a reduced basis): 3.6 min on 16 vCPUs (AMD EPYC).", "phono3py and FourPhonon, phonon Boltzmann transport with three-phonon scattering and randomly sampled four-phonon processes, after a fit of force constants to given forces (19 atoms, 375 three-phonon q-points): 4.2 min on 16 vCPUs (AMD EPYC).", "Together these used 7.7 vCPU-hours."]}}